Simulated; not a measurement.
{"formula": "Ca2ZrO4", "space_group": "Pbam", "property": "point defect", "of": {"defect": "interstitial H"}, "method": {"name": "r²SCAN supercell at one k-point, searched from several starting structures in PBEsol, corrected for its size, and set against HSE06's band edges", "program": "VASP 6.6.1, with our DFT code for the band edges and the permittivity, and pydefect 0.10.1 for the correction", "known_error": "Hydrogen's levels were 0.07 eV from measured ones on average in eight semiconductors, though in wide gaps it came out deep where a shallow state is also seen; formation energies were 0.5 eV off for Schottky and Frenkel pairs, nearly all in halides, and a like calculation of neutral oxygen vacancies was 0.8 eV off."}, "notes": ["Charges from +1 to −1 were calculated, in a supercell of 84 atoms whose images lie 11.4 Å apart. There, at one mean-value k-point, away from Γ, VASP relaxed twelve defect structures with PBEsol, and then, with r²SCAN, the best at each charge that the defect held. A relaxation stops, often at its first step in the second functional, once it is predicted to gain under 4 meV more in the first or 8 meV in the second, and that gain is counted. One that runs out of steps may have up to 50 meV left. The size correction (after Kumagai and Oba) uses a static permittivity of 13 to 25 by axis.", "Only its likeliest places were calculated, so a lower one may have been missed. Only the nearest neighbours are listed, so longer bonds may be left out. HSE06 often makes so wide a gap too narrow, by a few tenths of an eV or, in the widest, by over 2 eV, so levels may lie further from one edge or both than is given, and one just inside the true gap may be missed. The edges' error also passes into the formation energies of charged states, and of those with a shallow or localised carrier.", "The remaining notes are on the crystal's structure and ground state.", "The gap in r²SCAN is typically 20 to 30% too narrow, by our tests."], "caution": "The crystal's structure or ground state is in some doubt; see the notes after the results.", "values": {"host_band_gap_eV": 5.46, "stable_charges": [1, -1], "transition_levels": [{"charges": "+1/-1", "above_valence_band_eV": 3.53, "below_conduction_band_eV": 1.93}], "formation_energy_with_fermi_level_at_valence_band_top_eV": {"+1": -1.79, "-1": 5.28}, "formation_energy_with_fermi_level_in_mid_gap_eV": 0.94, "growth_for_these_energies": {"favours_the_defect": "most", "chemical_potentials_from_elements_at_0_K_eV": {"H": -0.71}, "in_equilibrium_with": ["H₂ gas at 1000 K and 1 bar"]}}, "structure": {"cell": {"a": 5.716, "b": 9.854, "c": 3.289}, "sites": [["Ca", "4g", 0.0667, 0.3197, 0], ["Zr", "2b", 0, 0, 0.5], ["O", "4g", 0.2293, 0.0439, 0], ["O", "4h", 0.1389, 0.8055, 0.5]], "relaxed_in": "r²SCAN", "starting_structure": "a calculated one from the Open Quantum Materials Database"}, "ground_state": {"method": "r²SCAN", "program": "our DFT code", "energy_above_hull_meV_per_atom": 0, "magnetic_order": "none"}, "notes_on_the_results": {"notes": ["Aligned by the mean electrostatic potential, HSE06's valence-band top lies 0.74 eV below r²SCAN's, and its conduction-band bottom 0.37 eV above r²SCAN's, whose gap is 4.36 eV with the supercell's settings. Unless it is said below, a deep level stays put while those edges move, so its depth changes by that edge's shift.", "The level (+1/−1) takes more than one electron at once (negative U), and there the charge 0 lies 1.27 eV higher.", "At a charge of +1, it has 1 O at 0.97 Å. At a charge of −1, it has 1 Zr at 2.21 Å, 5 O at 2.31 to 2.66 Å and 4 Ca at 2.35 to 2.45 Å.", "With the Fermi level at the valence-band top, the formation energy is 3.01 eV at a charge of 0. By these runs that charge is never stable.", "H₂ is taken as no richer than at 1000 K and 1 bar, and all else is at 0 K. Steam and hydrogen's other gaseous compounds are counted only as solids at 0 K, so in a crystal that hydrogen reduces easily the true formation energy is higher. With the Fermi level less than 1.79 eV above the valence-band top, or less than 0.19 eV below the conduction-band bottom, its energy is below zero, so it would form until it had pushed the Fermi level back.", "The remaining notes are on the crystal's structure and ground state.", "Learned potentials relaxed some other structures of this formula and put them higher, and DFT didn't calculate them, so one may still be lower."]}, "run_times": {"this_property": ["Our DFT code, r²SCAN single point (14 atoms, 60 k-points): 12 s on 4 vCPUs (Intel Xeon Platinum 8259CL).", "Our DFT code, HSE06 single point with band energies (14 atoms, 30 k-points, bands at 1 k-point): 30 s on 16 vCPUs (AMD EPYC).", "Our DFT code, r²SCAN single point with band energies (14 atoms, 135 k-points, bands at 4 k-points): 13 s on 4 vCPUs (Intel Xeon 6975P-C).", "Our DFT code, r²SCAN DFPT Γ-point phonons, permittivity and Born charges with their ground state (14 atoms, 60 k-points, further k-points of its own for the field's response): 68 s on 4 vCPUs (Intel Xeon 6975P-C).", "pydefect, finite-size charge corrections, 20 runs: 2 to 3 s each on 4 vCPUs (AMD EPYC), summing to 43 s.", "Its runs, timed or not, include those on the perfect crystal, and any on an element, but not those behind its hull of competing phases."]}}